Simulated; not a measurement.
{"formula": "BaTaO3", "space_group": "Pm-3m", "property": "orbital make-up of the electronic states", "method": {"name": "r²SCAN, with Löwdin's projections of the states", "program": "our DFT code", "known_error": "In our tests on 61 crystals, our DFT code and VASP agreed within 0.05 eV on a centre and 1 point on a share nine times in ten, but another choice of orbitals often changes a share by 10 to 60% of itself, and typically moves a centre by 0.1 eV, or by 0.3 for an early metal's d and 0.7 for a metal's p."}, "notes": ["Our DFT code projects the states on free atoms' orbitals, made orthogonal by Löwdin's method, and our own script averages over energy, so counts and shares are approximate.", "A shell's centre is the mean energy of the middle 80% of its filled states, over all its element's atoms, and its marks are the means around their 10% and 90% points. Its count includes its share of the bonds, so a formally empty shell has one too.", "What a shell has below the lowest energy that is counted, as in the 2s bands of N, O and F, is left out, so its count can be short.", "Energies are from the Fermi level, and states are counted down to −12 eV, or −17 for Ba 5p. A shell may have gaps between its marks, so its centre is a mean and needn't be a level. Weight in a distant band can pull a mark far out, and the centre too.", "Densities of states are of both spins, and are converged to about 5%, except beside narrow peaks and in dips. Those at the Fermi level are averaged over about 0.1 eV, so beside a steep edge they take in its tail.", "The rest of the states lies in shells that aren't named, such as most elements' outer s, or in no orbital, as between the atoms. Most metals' empty p shells aren't projected on, so their neighbours' counts and shares take in part of that weight.", "The empty d shell of Ba is projected on for the shares, and not for the counts.", "The d shell of Ba is wide enough to take in part of the neighbours' states, so its weight at the Fermi level can be too high.", "These states are calculated without spin–orbit coupling, which would split Ba 5p and Ta 5d."], "values": {"filled_shells": {"Ba 5p": {"electrons_per_atom": 5.9, "centre_eV": -14.57, "lower_mark_eV": -14.9, "upper_mark_eV": -12.9}, "Ta 5d": {"electrons_per_atom": 2.8, "centre_eV": -5.52, "lower_mark_eV": -8.7, "upper_mark_eV": -0.3}, "O 2p": {"electrons_per_atom": 5.0, "centre_eV": -6.42, "lower_mark_eV": -8.4, "upper_mark_eV": -5.0}}, "states_at_the_fermi_level_per_eV_per_atom": 0.23, "mean_states_per_eV_per_atom_in_ranges_from_the_fermi_level": {"−1.5 to 0 eV": 0.13, "−0.3 to 0 eV": 0.22, "0 to 0.3 eV": 0.25, "0 to 1.5 eV": 0.42}, "shares_at_the_fermi_level_percent": {"Ta 5d": 80, "O 2p": 12, "Ba 5d": 6, "the rest": 2}, "states_at_the_fermi_level_per_eV_per_atom_of_its_element": {"Ba 5d": 0.066, "Ta 5d": 0.92, "O 2p": 0.048}}, "structure": {"cell": {"a": 4.092}, "sites": [["Ba", "1a", 0, 0, 0], ["Ta", "1b", 0.5, 0.5, 0.5], ["O", "3c", 0, 0.5, 0.5]], "relaxed_in": "r²SCAN", "starting_structure": "a calculated one from the Materials Project"}, "ground_state": {"method": "r²SCAN", "program": "our DFT code", "energy_above_hull_meV_per_atom": 40, "magnetic_order": "none"}, "notes_on_the_results": {"notes": ["Within 1.5 eV of the Fermi level the density of states, per eV and atom and averaged over about 0.1 eV, is highest (0.87) at +1.45 eV. Unaveraged, it is under 0.002, as in a gap or a very light band, from about −4.51 to −1.26 eV."]}, "run_times": {"this_property": ["Our DFT code, r²SCAN single point with density of states, 2 runs (5 atoms, 9×9×9 k-mesh, 16×16×16 k-mesh for the density of states): 7 to 8 s each on 4 vCPUs (AMD EPYC).", "Of these, the runs added for the analysis of the shells (methods run: r²SCAN) used 28 vCPU-seconds.", "Of these, the runs added for the analysis of the Fermi level (methods run: r²SCAN) used 32 vCPU-seconds.", "A calculation may also rest on runs that weren't added for it."]}}